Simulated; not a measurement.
{"formula": "Mg5Au4Ga4", "space_group": "I4/m", "property": "Mössbauer parameters", "of": {"nucleus": "197Au"}, "method": {"name": "r²SCAN", "program": "dft", "known_error": "Those of linear gold(I) were 11 to 38% too small, and those of square-planar gold(III) up to 1.9 mm/s off, most of all where the measured one is near zero."}, "notes": ["Spin–orbit coupling is left out, which can move the gradients at and beside Au. In our tests it moved some heavy elements' by next to nothing, and Bi's in Bi₂Se₃ by over half.", "The line was fitted to shifts from −1.47 to +2.45 mm/s, so one outside that range may be further off."], "values": {"sites": {"Au": {"isomer_shift_mm_per_s": null, "quadrupole_splitting_mm_per_s": -0.38, "Vzz_1e21_V_per_m2": -3.25, "asymmetry": 0.8, "Vzz_axis": "at right angles to c"}}}, "structure": {"cell": {"a": 11.004, "c": 3.991}, "sites": [["Mg", "2a", 0, 0, 0], ["Mg", "8h", 0.2964, 0.3693, 0], ["Au", "8h", 0.0626, 0.2377, 0], ["Ga", "8h", 0.1043, 0.5839, 0]], "relaxed_in": "r²SCAN", "starting_structure": "a calculated one from the Alexandria database"}, "ground_state": {"method": "r²SCAN", "program": "dft", "energy_above_hull_meV_per_atom": 78, "magnetic_order": "none"}, "notes_on_the_results": {"notes": ["The parameters are for atoms at rest. Velocities are for the γ ray of 77.3 keV. The splitting has the sign of eQVzz, for the ground level's tabulated quadrupole moment Q of +547 mb (Stone, IAEA, INDC(NDS)-0833, 2021).", "At Au the isomer shift comes out as +5.42 mm/s.", "At Au, a coarser mesh of k-points changes the quadrupole splitting by 0.03 mm/s.", "By Löwdin's projections in the DFT code, Au's d orbitals hold 9.72 electrons, and dxy + dx²−y² − (dxz + dyz)/2 − dz² is +0.02, with z along the axis of Vzz. These counts move charge from anions to cations, so they compare only between sites with like neighbours, and to about 0.03 electron. A positive imbalance makes Vzz more positive, but uneven p orbitals, which aren't counted, often outweigh it.", "The isomer shift is against a source in Pt, from the density at the nucleus by a straight line that is fitted to the measured shifts of 12 sites. It misses those by nearly a fifth of their range, so the shift isn't given as a value."]}, "run_times": {"this_property": ["r²SCAN single point with electric field gradients (13 atoms, 768 k-points): 91 s on 4 vCPUs (Intel Xeon).", "r²SCAN single point with electric field gradients on a coarser k-mesh as a check (13 atoms, 375 k-points): 68 s on 4 vCPUs (Intel Xeon).", "r²SCAN single point (13 atoms, 375 k-points): 13 s on 16 vCPUs (Intel Xeon).", "Together these used 14 vCPU-minutes."]}}